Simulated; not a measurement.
{"material": "amorphous Sn₆₄Ga₂₀Si₁₆ oxide", "nominal_atomic_percent": {"Ga": 6.9, "O": 65.52, "Si": 5.52, "Sn": 22.07}, "how_its_cells_were_made": "The learned potential PET-MAD-S 1.6 cooled 6 melts of about 100 atoms (starting temperature 3200 to 3600 K) at 70 to 79 K/ps, with its pressure corrected to DFT's, to 45% of their starting temperature, and then to 300 K in a few ps. VASP, in r²SCAN+rVV10 without spin, then relaxed each glass's atoms and volume at 0 K. Springs kept the hot anions from pairing. So fast a quench leaves more disorder than a real glass has, and the composition may really crystallise or unmix.", "cells": 6, "density": {"method": "The volume that VASP's r²SCAN+rVV10 gave after the learned potential's quench.", "known_error": "It was 4% from the measured density (root mean square) in 45 oxide glasses and dense films.", "g_per_cm3": 5.61}, "thermal_conductivity": {"method": "Calculated by the harmonic theory of Allen and Feldman, in r²SCAN+rVV10 without spin, by our plane-wave PAW DFT code. That relaxed each cell's atoms again at its volume, to 0.003 eV/Å, and found its force constants by perturbation theory, at 500 eV and Γ. They were interpolated to 4×4×4 wavevectors, with the long-ranged forces of the Born charges. A mode's diffusivity sums its couplings to the others by the heat flux, and we gave that sum's delta function a Gaussian's standard deviation of 1.1 to 1.2 meV, which is four spacings of the lower half of the modes. The modes have Bose–Einstein statistics, and the structure is frozen at every temperature. Anharmonicity, the long free paths of sound waves, any electrons' heat and a film's interfaces are left out.", "known_error": "It usually reads low, and it failed its check on films. For about 55 bulk oxide glasses at room temperature, it gave a median 0.8 of the measured value, and 0.65 to 1.1 for eight in ten. About a quarter of those were measured as diffusivities, which we multiplied by our own heat capacities. For 19 oxide and nitride films the median was 0.8 too, but that range was 0.5 to 1.6, and it predicted the changes between one laboratory's films no better than assuming none. In–Zn and In–Ga–Zn oxides read 0.45 to 0.75, and no oxide of Hf or Zr could be checked. Other temperatures are nearly unchecked, and the cold values can be much lower still, as Si₃N₄'s was at 100 K.", "numerical_tests": "In tests on three to fourteen oxide cells each, other k-points, a higher cutoff or HSE06 moved the value at 300 K by under 2%. Twice the atoms moved Al₂O₃'s by 2%, and SiO₂'s by −1 ± 8%. VASP's force constants, with our own sum, agreed within 3% in two cells.", "at_300_k_w_per_m_k": 0.735, "its_standard_error_over_the_cells": 0.008, "by_cell_at_300_k_w_per_m_k": {"1": 0.731, "2": 0.744, "3": 0.71, "4": 0.772, "5": 0.728, "6": 0.728}, "thermal_diffusivity_at_300_k_mm2_per_s": 0.313, "by_temperature_w_per_m_k": {"100 K": 0.402, "150 K": 0.537, "200 K": 0.628, "250 K": 0.691, "300 K": 0.735, "400 K": 0.791, "500 K": 0.822, "600 K": 0.84}}, "minimum_thermal_conductivity": {"method": "Cahill and Pohl's formula, for comparison, with the speeds of sound from Voigt's averages of VASP's r²SCAN+rVV10 elastic constants. For those a learned potential proposed how the ions follow a strain.", "known_error": "For about 75 oxides and nitrides, the value at 300 K was a median 1.0 times the measured one, and 0.7 to 1.6 for eight in ten. Such cells' Young's moduli average about a fifth under the measured ones, so the speeds are probably a tenth low.", "longitudinal_and_transverse_speeds_km_per_s": [5.28, 2.79], "at_300_k_w_per_m_k": 0.98, "at_high_temperature_w_per_m_k": 1.1}, "thermodynamics": {"method": "Our harmonic sums over the same r²SCAN+rVV10 modes of our DFT code, at constant volume.", "known_error": "They weren't checked against measurements. They leave out anharmonicity, expansion, the glass transition and the configurational entropy.", "heat_capacity_j_per_g_k": {"100 K": 0.17, "150 K": 0.257, "200 K": 0.326, "250 K": 0.379, "300 K": 0.419, "400 K": 0.473, "500 K": 0.505, "600 K": 0.525}, "vibrational_entropy_at_300_k_j_per_k_and_mole_of_atoms": 18.6, "zero_point_energy_mev_per_atom": 75.0}, "vibrations": {"method": "Our sums over the same harmonic r²SCAN+rVV10 modes and Allen–Feldman diffusivities of our DFT code, with the cells pooled. A participation ratio is 1 where all atoms share a mode's energy equally.", "known_error": "They weren't checked against measurements. In four cells of various glasses, VASP's wavenumbers agreed within about 5 cm⁻¹ (root mean square). So small a cell describes the lowest band poorly, and overstates a localised mode's participation ratio.", "columns": ["per cent of the modes", "their mean diffusivity in mm²/s", "per cent of the conductivity at 300 K", "their mean participation ratio at Γ", "per cent of the infrared intensity at Γ, by the Born charges of every cell"], "by_wavenumber_per_cm": {"0 to 100": [7.8, 0.605, 20.8, 0.26, 1.0], "100 to 200": [18.3, 0.422, 32.7, 0.34, 5.1], "200 to 300": [16.6, 0.304, 19.9, 0.39, 11.0], "300 to 400": [12.1, 0.2, 8.6, 0.32, 12.4], "400 to 500": [11.4, 0.202, 7.0, 0.26, 15.9], "500 to 600": [11.2, 0.212, 6.1, 0.25, 17.9], "600 to 700": [8.9, 0.192, 3.6, 0.19, 11.2], "700 to 800": [5.8, 0.096, 1.0, 0.09, 6.5], "800 to 900": [3.5, 0.058, 0.3, 0.06, 5.6], "900 to 1000": [2.1, 0.049, 0.1, 0.05, 4.7], "1000 to 1100": [1.9, 0.067, 0.1, 0.04, 7.2], "1100 to 1200": [0.4, 0.037, 0.0, 0.02, 1.4]}}, "dielectric_response": {"method": "Perturbation theory in r²SCAN+rVV10 by our DFT code, on a shifted 2×2×2 mesh, with the ions' part from the harmonic modes at Γ. One soft mode can dominate that part in a cell, so these are medians over every cell.", "known_error": "These weren't themselves checked against measurements. In 356 oxide cells both constants were a median 2% above those of a method in VASP, whose static constant erred by about 25% against measured oxides. That one was 1.6 to 1.8 times too high for five of nine films with much La or Zr, and only 0.4 to 0.6 of the four highest measured constants, those of Nb₂O₅, SrTa₂O₆, LaLuO₃ and a bismuth borate.", "electronic_dielectric_constant": 3.76, "static_dielectric_constant": 12.2, "mean_born_charges_e": {"Ga": 3.06, "O": -1.97, "Si": 3.38, "Sn": 4.04}}, "run_times": ["r²SCAN+rVV10 relaxation, perturbation theory with a field and Allen–Feldman sums in our DFT code, 6 runs (99 to 101 atoms): 568 to 761 s each on 16 vCPUs (AMD EPYC)."]}